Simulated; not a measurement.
{"formula": "K2PuHfTe4", "space_group": "P2/m", "property": "band gap", "method": {"name": "HSE06, without phonons or spin–orbit coupling", "program": "dft", "known_error": "In our tests HSE06 left no gap in two magnets that are measured to have one of about 1 eV or more."}, "notes": ["The calculation keeps the crystal's symmetry, so it could miss a gap that needs orbitals or charges to order, or atoms to pair.", "The remaining notes are on the crystal's structure and ground state.", "A partly filled 5f shell has several states in r²SCAN, and a calculation can end in one that is up to 0.1 eV per atom above the lowest, with another gap and another ranking of the magnetic orders. In our tests, r²SCAN's volumes for metals with moments on plutonium ran from 6% too small to 10% too large.", "The ground state's moments on plutonium are the spins alone, without the orbital moments that spin–orbit coupling brings. The real moments on plutonium, and their order, may be quite different, and in many such metals they vanish.", "DFT can miss strong correlation in the 5f bands of plutonium, so the real states at the Fermi level may be quite different.", "r²SCAN+rVV10 can give a metal moments that are too large, or that the real one lacks, and can choose the wrong order."], "structure": {"cell": {"a": 7.604, "b": 4.337, "c": 8.525, "beta": 106.76}, "sites": [["K", "1a", 0, 0, 0], ["K", "1e", 0.5, 0.5, 0], ["Pu", "1f", 0, 0.5, 0.5], ["Hf", "1g", 0.5, 0, 0.5], ["Te", "2m", 0.2585, 0, 0.7138], ["Te", "2n", 0.2839, 0.5, 0.2959]], "relaxed_in": "r²SCAN+rVV10", "starting_structure": "a calculated one from the Alexandria database"}, "values": {"band_gap_eV": 0.0}, "ground_state": {"method": "r²SCAN+rVV10", "program": "dft", "energy_above_hull_meV_per_atom": 25, "band_gap_eV": 0.0, "band_gap_with_spin_orbit_eV": 0.0, "magnetic_order": "ferromagnetic"}, "notes_on_the_results": {"notes": ["Neither spin has a gap at the Fermi level in HSE06."]}, "run_times": {"this_property": ["HSE06 single point with band energies, 2 runs (8 atoms, 54 k-points, bands at 13 k-points, spin-polarised): 25 to 27 min each on 16 vCPUs (Intel Xeon).", "PBEsol+U single point, 3 runs (8 atoms, 12 k-points, spin-polarised): 23 to 64 s each on 4 vCPUs (Intel Xeon), summing to 2.4 min.", "PBEsol+U search for the lowest filling of the orbitals (8 atoms, 12 k-points, spin-polarised, light settings): 94 s on 4 vCPUs (Intel Xeon).", "Together these used 14 vCPU-hours."]}}